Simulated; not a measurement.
{"material": "amorphous Si₅₆B₂₀La₁₄Y₁₀ oxide", "family": "silicate glasses and oxynitrides", "design": {"base": "Si", "second": "Y", "second_percent": 10, "third": "B", "third_percent": 20, "fourth": "La", "fourth_percent": 14, "nitrogen": 0}, "nominal_atomic_percent": {"B": 7.19, "La": 5.04, "O": 64.03, "Si": 20.14, "Y": 3.6}, "method": "One cell of this glass, which learned potentials quenched from the melt and DFT then relaxed. One cell's values scatter about the glass's. Springs kept the hot anions from pairing. So fast a quench leaves more disorder than a real glass has, and the composition may really crystallise or unmix. VASP then calculated the cells in r²SCAN+rVV10 at one k-point, without spin. A cell counts as relaxed if no force is over 0.15 eV/Å. A learned potential proposes how the ions follow a strain or a field, and directions in which it slides are pinned. That can leave one cell's modulus a fifth too high. The moduli are Voigt's averages, an upper bound. Neighbours are counted within 1.32 times the cation's usual distance to its three nearest anions, and their means are over the cations. The mean bond length averages each kind of bond's median. The formation energy is from the elements' crystals and molecules, whose runs had their own cutoff and k-meshes, with no correction. The electrons' responses are plain r²SCAN's. The spectrum is of independent electrons on a finer mesh, with the empty bands raised by HSE06's shift. Tauc's line is fitted where α is 30,000 to 200,000 per cm, and no gap is given where it ends well below the cells' lowest transitions. The index is at 633 nm, from ε∞ in a finite field, with that spectrum's dispersion.", "check_against_measurements": {"summary": "Against measurements on dense films and bulk glasses of oxides and oxynitrides, this method's mean error, and its root-mean-square error in a change, were: density 1% low and 5% (45 cases); Young's modulus 18% low and 21% (29 cases); index 1% high and 3% (34 cases); dielectric constant κ 3% low and 37% (76 cases); Tauc gap 13% low and 23% (31 cases, and 1 with no value). Over amorphous materials of all sorts, they were 1% high and 2% for 50 bond lengths, and 1% high and 13% for 53 coordination numbers. No formation energy or thermal conductivity was compared.", "properties": {"density": {"bar": "met", "least_change_taken_as_resolved": "12%"}, "Young's modulus": {"bar": "missed, with an error in a change of 21% (23% among films), against a bar of 11% and 64% for predicting no change", "least_change_taken_as_resolved": "26%"}, "refractive index": {"bar": "missed, with an error in a change of 4.1% among films, against a bar of 3.5% and 19% for predicting no change", "least_change_taken_as_resolved": "7%"}, "dielectric constant κ": {"bar": "missed, with an error in a change of 37% (45% among films), against a bar of 15% and 90% for predicting no change", "least_change_taken_as_resolved": "57%"}, "Tauc gap": {"bar": "missed, with an error in a change of 23%, against a bar of 9% and 39% for predicting no change", "least_change_taken_as_resolved": "26%"}, "mean bond length": {"bar": "missed, with an error in a change of 2.7% among films, against a bar of 2% and 22% for predicting no change", "least_change_taken_as_resolved": "4%"}, "mean coordination number": {"bar": "missed, with an error in a change of 13% (15% among films), against a bar of 10% and 69% for predicting no change", "least_change_taken_as_resolved": "17%"}}}, "atoms_in_the_cell": {"B": 8, "La": 5, "O": 64, "Si": 20, "Y": 3}, "density_g_per_cm3": 3.227, "youngs_modulus_gpa": 61.216, "mean_coordination": 4.472, "mean_bond_length_angstrom": 1.879, "formation_energy_ev_per_atom": -3.068, "static_dielectric_constant": 7.349, "refractive_index": 1.629, "tauc_gap_ev": 6.528, "bulk_modulus_gpa": 34.52, "shear_modulus_gpa": 25.413, "electronic_dielectric_constant": 2.617, "hse06_gap_between_levels_at_gamma_ev": 6.158, "failures": [], "structure_from_the_learned_potential": {"cubic_cell_side_angstrom": 11.129, "positions_angstrom": {"B": [[6.412, 3.812, 9.65], [3.668, 9.721, 7.515], [9.845, 6.499, 4.749], [7.232, 2.751, 7.406], [10.007, 1.829, 1.522], [6.745, 0.584, 3.791], [0.265, 9.946, 2.33], [2.073, 7.944, 0.069]], "La": [[3.289, 0.523, 3.828], [5.619, 3.448, 4.45], [9.168, 2.022, 9.981], [4.517, 5.937, 7.772], [8.691, 4.877, 2.369]], "O": [[9.822, 2.604, 5.163], [3.31, 3.022, 3.869], [4.819, 3.067, 1.346], [8.232, 1.792, 7.155], [2.65, 1.836, 5.904], [6.762, 8.238, 4.185], [6.619, 5.538, 3.99], [9.605, 3.076, 1.167], [5.441, 4.536, 9.198], [10.744, 1.335, 8.581], [8.897, 6.911, 3.723], [8.969, 8.736, 10.782], [3.205, 8.688, 10.923], [7.075, 10.811, 2.874], [0.826, 8.461, 10.727], [0.826, 1.525, 10.808], [2.736, 1.453, 1.526], [1.579, 8.361, 8.299], [1.529, 10.681, 9.388], [8.01, 10.719, 9.504], [8.208, 8.331, 8.128], [3.905, 8.571, 6.795], [1.163, 10.568, 1.492], [10.449, 4.308, 7.111], [0.272, 10.389, 3.647], [7.027, 2.773, 8.844], [0.222, 9.071, 5.881], [2.456, 3.709, 0.198], [9.408, 0.712, 0.998], [2.038, 6.761, 0.66], [2.282, 5.811, 8.882], [4.237, 9.9, 8.761], [5.482, 1.133, 3.899], [2.226, 1.815, 8.43], [4.087, 1.681, 10.423], [4.323, 9.74, 4.382], [3.66, 4.327, 6.087], [10.223, 4.217, 9.734], [5.038, 7.466, 9.38], [9.853, 5.019, 4.612], [6.938, 3.848, 10.952], [9.94, 0.156, 5.83], [6.797, 6.782, 6.439], [0.127, 1.736, 2.17], [5.648, 9.782, 10.818], [6.673, 3.549, 6.538], [4.668, 7.03, 5.006], [2.979, 10.739, 6.924], [11.126, 6.983, 4.343], [10.387, 9.557, 8.829], [10.628, 8.924, 1.89], [4.78, 1.369, 7.589], [9.858, 6.468, 0.931], [1.071, 3.834, 5.21], [9.416, 6.957, 6.083], [2.334, 8.15, 4.609], [8.189, 8.448, 1.908], [1.396, 6.634, 6.493], [7.095, 3.186, 2.394], [7.687, 1.155, 4.678], [9.095, 9.431, 4.348], [10.944, 6.433, 8.687], [6.716, 1.365, 0.291], [8.485, 5.71, 8.204]], "Si": [[8.902, 1.395, 5.705], [1.292, 6.782, 8.087], [1.034, 1.081, 9.224], [9.987, 5.114, 8.436], [6.388, 2.796, 1.001], [10.634, 3.941, 5.554], [3.232, 1.214, 7.308], [8.223, 8.377, 3.546], [8.843, 9.354, 9.237], [1.202, 1.039, 1.179], [2.634, 3.402, 5.286], [8.251, 6.986, 7.196], [0.758, 9.292, 9.34], [4.577, 8.817, 10.056], [3.519, 2.564, 0.488], [9.587, 8.026, 1.006], [3.838, 8.444, 5.131], [0.978, 7.716, 5.345], [10.449, 10.037, 4.953], [6.277, 6.838, 4.845]], "Y": [[5.583, 0.6, 9.471], [1.095, 5.175, 10.769], [7.516, 10.47, 0.83]]}}, "structure_relaxed_by_dft": {"cubic_cell_side_angstrom": 11.066, "positions_angstrom": {"B": [[6.402, 3.827, 9.681], [3.647, 9.651, 7.442], [9.754, 6.413, 4.69], [7.175, 2.792, 7.402], [10.004, 1.844, 1.564], [6.703, 0.512, 3.768], [0.297, 9.899, 2.369], [2.047, 7.963, 0.108]], "La": [[3.228, 0.464, 3.785], [5.584, 3.38, 4.428], [9.128, 2.037, 9.96], [4.463, 5.825, 7.769], [8.574, 4.903, 2.249]], "O": [[9.77, 2.515, 5.157], [3.278, 2.984, 3.801], [4.832, 3.096, 1.354], [8.138, 1.793, 7.149], [2.596, 1.818, 5.835], [6.71, 8.159, 4.12], [6.576, 5.464, 3.938], [9.641, 3.108, 1.204], [5.39, 4.531, 9.301], [10.685, 1.382, 8.517], [8.852, 6.863, 3.642], [8.955, 8.714, 10.681], [3.171, 8.71, 10.88], [7.089, 10.656, 2.883], [0.789, 8.468, 10.675], [0.821, 1.518, 10.755], [2.785, 1.443, 1.481], [1.613, 8.308, 8.273], [1.535, 10.653, 9.308], [7.973, 10.695, 9.432], [8.134, 8.314, 8.041], [3.872, 8.498, 6.725], [1.233, 10.514, 1.557], [10.365, 4.294, 7.054], [0.291, 10.332, 3.691], [7.004, 2.813, 8.846], [0.211, 8.948, 5.879], [2.434, 3.73, 0.248], [9.375, 0.74, 1.038], [2.004, 6.8, 0.735], [2.219, 5.753, 8.901], [4.213, 9.852, 8.688], [5.437, 1.07, 3.794], [2.236, 1.845, 8.364], [4.116, 1.756, 10.33], [4.305, 9.654, 4.318], [3.619, 4.284, 6.035], [10.155, 4.229, 9.686], [4.979, 7.421, 9.336], [9.711, 4.936, 4.55], [6.99, 3.845, 10.974], [9.836, 0.086, 5.884], [6.705, 6.739, 6.386], [0.192, 1.723, 2.201], [5.626, 9.75, 10.749], [6.615, 3.609, 6.549], [4.603, 6.937, 4.92], [2.958, 10.678, 6.851], [11.065, 6.852, 4.318], [10.342, 9.525, 8.709], [10.581, 8.903, 1.904], [4.772, 1.375, 7.492], [9.908, 6.443, 0.859], [1.03, 3.826, 5.125], [9.318, 6.898, 6.014], [2.294, 8.086, 4.535], [8.166, 8.369, 1.836], [1.444, 6.562, 6.468], [7.114, 3.089, 2.438], [7.59, 1.093, 4.709], [9.05, 9.346, 4.319], [10.831, 6.454, 8.588], [6.691, 1.349, 0.296], [8.391, 5.686, 8.165]], "Si": [[8.82, 1.342, 5.72], [1.28, 6.734, 8.059], [1.037, 1.117, 9.158], [9.907, 5.108, 8.375], [6.389, 2.761, 1.042], [10.531, 3.893, 5.498], [3.214, 1.218, 7.23], [8.167, 8.332, 3.48], [8.801, 9.328, 9.137], [1.244, 1.039, 1.177], [2.586, 3.382, 5.207], [8.164, 6.947, 7.133], [0.763, 9.265, 9.259], [4.541, 8.787, 9.998], [3.533, 2.604, 0.482], [9.604, 8.003, 0.955], [3.801, 8.359, 5.061], [0.973, 7.609, 5.308], [10.381, 9.941, 4.976], [6.215, 6.768, 4.786]], "Y": [[5.588, 0.613, 9.385], [1.023, 5.191, 10.839], [7.494, 10.397, 0.814]]}}, "run_times": ["melt and quench on the learned potential PET-MAD-S 1.6 (with VASP's single points, to correct its pressure), 6 runs (100 to 103 atoms): 6,202 to 6,878 s each on 4 vCPUs (AMD EPYC).", "r²SCAN+rVV10 relaxation in VASP, 6 runs (100 to 103 atoms): 503 to 4,855 s each on 16 vCPUs (AMD EPYC, Intel Xeon).", "r²SCAN response to a field in VASP, 4 runs (100 atoms): 1,839 to 2,749 s each on 16 vCPUs (AMD EPYC, Intel Xeon).", "r²SCAN+rVV10 force constants in VASP, 4 runs (100 atoms): 648 to 889 s each on 16 vCPUs (AMD EPYC, Intel Xeon).", "r²SCAN+rVV10 elastic constants in VASP, 6 runs (100 to 103 atoms): 1,051 to 1,396 s each on 16 vCPUs (AMD EPYC).", "HSE06 levels in VASP, 4 runs (100 atoms): 211 to 278 s each on 16 vCPUs (AMD EPYC).", "r²SCAN optical spectrum in VASP, 4 runs (100 atoms): 696 to 1,538 s each on 16 vCPUs (AMD EPYC).", "r²SCAN response to a field in VASP (again, by damped steps, as the Born charges had missed their sum rule), 2 runs (100 atoms): 1,591 to 5,753 s each on 16 vCPUs (AMD EPYC, Intel Xeon)."]}